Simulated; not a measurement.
{"title": "Co-reactant's ligand exchange, on hydroxylated rutile SnO₂(110), with 4.7 terminal OH and 4.7 bridging OH per nm²: first SnMe₄ binds at O–H and loses Me as CH₄; and in this step H₂O replaces the grafted group's Me with OH, releasing CH₄", "sort": "co-reactant's ligand exchange", "process": "Steps of this sort occur in a co-reactant's half-cycle of atomic layer deposition. These molecules and this surface are one of many combinations that were calculated for comparison, and need not be a working process.", "equation": "O–SnMe₃* + H₂O → O–SnMe₂(OH)* + CH₄", "notation": "A star marks what is bound to the surface. The atoms before a grafted atom count the surface's hydrogens that its ligands have taken, and it may be bonded to more. Me is methyl.", "surface": "hydroxylated rutile SnO₂(110), with 4.7 terminal OH and 4.7 bridging OH per nm², carrying the product of O–H* + SnMe₄ → O–SnMe₃* + CH₄. Its Sn atom is bonded to one O of the face's own", "molecules": ["SnMe₄, tetramethyltin", "H₂O, water", "CH₄, methane"], "series": [{"series": "on several surfaces: first SnMe₄ binds at X–H and loses Me as CH₄; and in this step H₂O replaces the grafted group's Me with OH, releasing CH₄", "what_changes": "the surface", "here": "hydroxylated rutile SnO₂(110), with 4.7 terminal OH and 4.7 bridging OH per nm²"}, {"series": "on hydroxylated rutile SnO₂(110), with 4.7 terminal OH and 4.7 bridging OH per nm²: first SnL₄ binds at O–H and loses L as HL; and in this step H₂O replaces the grafted group's L with OH, releasing HL", "what_changes": "the ligand L", "here": "Me"}], "method": {"slab": "The slab was cut from the bulk crystal, with 4 trilayers, of which the lowest 2 are held. Water was split on it, at places that were sought with the learned potential PET-MAD and ranked in r²SCAN+rVV10. Its back has the same ending, which is held too. The cell has r²SCAN+rVV10's own lattice constants. Binding on this face changes with the number of layers. On the bare slab, split water is bound about 0.1 eV (6%) more weakly than with five or six. For this record DFT relaxed all but the 90 held atoms of the slab's 192 (Sn₄₉C₃H₃₂O₁₀₈), in a periodic cell of 11.71 by 11.71 Å at 70° (1.29 nm²) that is 32.5 Å high.", "dft": "Plane-wave PAW DFT in our DFT code, with a cutoff of 540 eV (around which the plane waves fade out), the Γ point alone, Gaussian smearing of 0.01 eV and a dipole correction. Each gas is one molecule in a box, at the same cutoff. Structures were converged on r²SCAN+rVV10's own forces, to 0.03 eV/Å unless a doubt says otherwise, by our optimiser, in which a learned potential only chooses the next point. Each energy is then a single point with a search for lower electronic states, magnetic ones included. The values in HSE06-D3(BJ), rev-vdW-DF2, RPBE and ωB97M-V are such single points on r²SCAN+rVV10's structures, and not those methods' own minima or saddles. RPBE has no dispersion term, so can put a state that dispersion binds, as it does a large adsorbed molecule, far too high.", "search": "Paths were searched with the potential PET-MAD (PET-MAD-S 1.6, learned from r²SCAN without spin), with D3(BJ) added. From 9 choices of reacting atoms it relaxed 224 poses with the bonds half made, tried to climb from 33 of them to saddles, and drove the bonds from 20 other starts, and found 34 paths, repeats included. The choices were of these sorts: at the grafted Sn, with the molecule's hydrogen going straight to the Me; at the grafted Sn, with the molecule's proton passed on by an OH bonded to two Sn; at the grafted Sn, with the molecule's proton passed on by an OH bonded to one Sn. A second learned potential made 172 further searches for saddles and relaxed 200 poses of the adsorbed gas. The path that is given began as the second potential's proposal. 6 of the lowest paths were then tried in DFT. The record gives one that runs downhill from the gas if there is one, and otherwise the lowest, preferring those without side reactions. Each saddle has a negative curvature in DFT, and was followed down on both sides. A lower path, or another reaction altogether, may exist. Any barrier between the gas and the path's start wasn't searched for in DFT.", "zero_point_terms": "They are harmonic, from the vibrations of 15 atoms at and around the reacting bonds, with all the others held. Each is for r²SCAN+rVV10's own states, and needn't suit a method whose value is between others.", "warnings": "The optimiser's points go through the program's interface for dynamics, which can warn of a trajectory's energy whenever the search jumps to an unrelated structure. A real change of electronic state at a given structure shows against its single point, and is then listed as a doubt."}, "known_errors": ["This sort of step missed our check against measurements. Against 4 measured apparent activation energies, of silanes with silica's OH and of water with Al–CH₃, with zero-point terms added, r²SCAN+rVV10 was off by 0.27 eV on average (31% of their mean size), and too low in 2. On the same structures the error was 0.26 eV (30%) in HSE06-D3(BJ), 0.28 eV (33%) in rev-vdW-DF2, 0.48 eV (56%) in RPBE. Of 5 differences over 0.3 eV between those cases, r²SCAN+rVV10 had the right sign in 3, and was off by 0.45 eV (55%) on average. One reference was measured in supercritical CO₂, and one is our slope through two measured rates. No barrier of a metal precursor, or on a nitride, was checked. As a rough test of energies, one molecule's ligand exchanges in r²SCAN+rVV10 released this share of a whole cycle's measured heat, which includes the film's condensation: 72% for Al₂O₃.", "In 97 random steps of this kind, searched with one potential, a second search with twice the tries found a path more than 0.1 eV lower, or one with no barrier, in 16, where barriers averaged 0.9 eV. Three slower ones hadn't ended, and neither search can find a mechanism that wasn't among its routes.", "On our structures, mostly of non-metals, VASP's single points repeated 133 of r²SCAN+rVV10's barriers to 0.008 eV on average (1% of their mean size), and 159 reaction energies to 0.012 eV (1%). A finer k-mesh moved such values by under 0.01 eV on average (under 1%), and by 0.17 eV at most.", "Energies are electronic ones, extrapolated to no smearing, with no zero-point, thermal or entropy terms and no spin–orbit coupling. They hold for this slab and coverage, and the slab's size wasn't varied for this case."], "doubts": ["Some of these results are doubtful; see the notes after them."], "reacting_bonds": {"site_and_mechanism": "at the grafted Sn, with the molecule's proton passed on by an OH bonded to two Sn", "bonds_to_form": ["Sn180–O193", "H194–O157", "H163–C181"], "bonds_to_break": ["O193–H194", "O157–H163", "Sn180–C181"]}, "outcome": "Two saddles were found on the path.", "values": [{"quantity": "barrier", "definition": "The energy of saddle 1 less that of the adsorbed complex. It's the path's largest rise from a minimum to a later saddle. The path itself starts 0.36 eV above the latter, and no barrier between those two was calculated.", "eV": {"r²SCAN+rVV10": 1.44, "HSE06-D3(BJ)": 1.63, "rev-vdW-DF2": 1.52, "RPBE": 1.62, "ωB97M-V": 1.75}, "agreement": "The slab's 4 methods with dispersion span 0.31 eV, or 22% of r²SCAN+rVV10's value.", "zero_point_term_to_add_eV": {"r²SCAN+rVV10": -0.16}}, {"quantity": "saddle's energy from the gas", "definition": "The energy of saddle 1 less that of the reactants apart. It's negative where the saddle lies below the gas's level.", "eV": {"r²SCAN+rVV10": 0.7, "HSE06-D3(BJ)": 0.92, "rev-vdW-DF2": 0.82, "RPBE": 1.34, "ωB97M-V": 1.08}, "agreement": "The slab's 4 methods with dispersion agree on the sign, and span 0.38 eV, or 54% of r²SCAN+rVV10's value. RPBE, without dispersion, has the same sign as r²SCAN+rVV10.", "zero_point_term_to_add_eV": {"r²SCAN+rVV10": -0.05}}, {"quantity": "reverse barrier", "definition": "The energy of saddle 1 less that of the path's end. It's the largest such rise on the way back from the path's end.", "eV": {"r²SCAN+rVV10": 1.96, "HSE06-D3(BJ)": 2.01, "rev-vdW-DF2": 1.92, "RPBE": 2.08, "ωB97M-V": 2.17}, "agreement": "The slab's 4 methods with dispersion span 0.25 eV, or 13% of r²SCAN+rVV10's value.", "zero_point_term_to_add_eV": {"r²SCAN+rVV10": -0.09}}, {"quantity": "adsorption energy", "definition": "The energy of the adsorbed complex less that of the reactants apart. It's negative where the gas binds, before it reacts. Only places near the reacting sites were searched.", "eV": {"r²SCAN+rVV10": -0.74, "HSE06-D3(BJ)": -0.71, "rev-vdW-DF2": -0.7, "RPBE": -0.27, "ωB97M-V": -0.67}, "agreement": "The slab's 4 methods with dispersion agree on the sign, and span 0.07 eV, or 9% of r²SCAN+rVV10's value. RPBE, without dispersion, has the same sign as r²SCAN+rVV10.", "zero_point_term_to_add_eV": {"r²SCAN+rVV10": 0.11}}, {"quantity": "reaction energy", "definition": "The energy of the products apart less that of the reactants apart. It's negative where the step releases energy. The surface after was relaxed from this path's end, and may not be in its lowest form.", "eV": {"r²SCAN+rVV10": -1.05, "HSE06-D3(BJ)": -0.86, "rev-vdW-DF2": -0.92, "RPBE": -0.86, "ωB97M-V": -0.88}, "agreement": "The slab's 4 methods with dispersion agree on the sign, and span 0.19 eV, or 18% of r²SCAN+rVV10's value. RPBE, without dispersion, has the same sign as r²SCAN+rVV10.", "zero_point_term_to_add_eV": {"r²SCAN+rVV10": 0.01}}, {"quantity": "reaction energy before anything leaves", "definition": "The energy of the path's end less that of the reactants apart.", "eV": {"r²SCAN+rVV10": -1.26, "HSE06-D3(BJ)": -1.09, "rev-vdW-DF2": -1.1, "RPBE": -0.74, "ωB97M-V": -1.09}, "agreement": "The slab's 4 methods with dispersion agree on the sign, and span 0.17 eV, or 13% of r²SCAN+rVV10's value. RPBE, without dispersion, has the same sign as r²SCAN+rVV10.", "zero_point_term_to_add_eV": {"r²SCAN+rVV10": 0.04}}, {"quantity": "desorption energy of what leaves", "definition": "The energy of the products apart less that of the path's end. It includes the surface's relaxation afterwards, and no barrier to it was searched for.", "eV": {"r²SCAN+rVV10": 0.21, "HSE06-D3(BJ)": 0.23, "rev-vdW-DF2": 0.18, "RPBE": -0.12, "ωB97M-V": 0.22}, "agreement": "The slab's 4 methods with dispersion agree on the sign, and span 0.05 eV, or 24% of r²SCAN+rVV10's value. RPBE, without dispersion, has the opposite sign to r²SCAN+rVV10.", "zero_point_term_to_add_eV": {"r²SCAN+rVV10": -0.03}}], "rate_constants": {"about": "log₁₀ of rates in s⁻¹ over one saddle at one site, by harmonic transition-state theory. Each takes its method's energies, and r²SCAN+rVV10's quantum vibrations of the atoms that the zero-point terms cover, with those under 50 cm⁻¹ raised to that. The spread is that of the methods with dispersion. It isn't the whole error, since tunnelling, other paths, anharmonic motion and the other atoms' entropy are left out. None is given where a barrier is too low for the theory, or from a molecule that the method binds by under 3kT. They haven't been checked against measurements, and aren't rates of growth or etching.", "tables": [{"of": "From the gas over saddle 1. It's for a free site and an ideal gas at 1 Torr, and holds while adsorbed molecules mostly desorb again. None is given where they would mostly fill the site.", "rates": [{"celsius": 100, "log10_per_second": {"r²SCAN+rVV10": -7.0, "HSE06-D3(BJ)": -10.0, "rev-vdW-DF2": -8.7, "RPBE": -15.7, "ωB97M-V": -12.2}, "spread_in_decades": 5.2}, {"celsius": 200, "log10_per_second": {"r²SCAN+rVV10": -5.3, "HSE06-D3(BJ)": -7.7, "rev-vdW-DF2": -6.6, "RPBE": -12.2, "ωB97M-V": -9.3}, "spread_in_decades": 4.0}, {"celsius": 300, "log10_per_second": {"r²SCAN+rVV10": -4.2, "HSE06-D3(BJ)": -6.1, "rev-vdW-DF2": -5.2, "RPBE": -9.8, "ωB97M-V": -7.5}, "spread_in_decades": 3.3}, {"celsius": 400, "log10_per_second": {"r²SCAN+rVV10": -3.4, "HSE06-D3(BJ)": -5.0, "rev-vdW-DF2": -4.3, "RPBE": -8.2, "ωB97M-V": -6.2}, "spread_in_decades": 2.8}]}, {"of": "From the adsorbed complex over saddle 1. The molecule can desorb instead, so this doesn't rank gases by how readily they react.", "rates": [{"celsius": 100, "log10_per_second": {"r²SCAN+rVV10": -5.3, "HSE06-D3(BJ)": -7.8, "rev-vdW-DF2": -6.3, "RPBE": -7.6, "ωB97M-V": -9.5}, "spread_in_decades": 4.2}, {"celsius": 200, "log10_per_second": {"r²SCAN+rVV10": -1.7, "HSE06-D3(BJ)": -3.7, "rev-vdW-DF2": -2.5, "RPBE": -3.5, "ωB97M-V": -5.0}, "spread_in_decades": 3.3}, {"celsius": 300, "log10_per_second": {"r²SCAN+rVV10": 0.7, "HSE06-D3(BJ)": -1.0, "rev-vdW-DF2": 0.0, "RPBE": -0.8, "ωB97M-V": -2.0}, "spread_in_decades": 2.7}, {"celsius": 400, "log10_per_second": {"r²SCAN+rVV10": 2.3, "HSE06-D3(BJ)": 0.9, "rev-vdW-DF2": 1.8, "RPBE": null, "ωB97M-V": 0.0}, "spread_in_decades": 2.3}]}, {"of": "Backwards from the path's end over saddle 1. The molecule can desorb instead, so this doesn't rank gases by how readily they react.", "rates": [{"celsius": 100, "log10_per_second": {"r²SCAN+rVV10": -14.7, "HSE06-D3(BJ)": -15.3, "rev-vdW-DF2": -14.1, "RPBE": null, "ωB97M-V": -17.5}, "spread_in_decades": 3.4}, {"celsius": 200, "log10_per_second": {"r²SCAN+rVV10": -9.4, "HSE06-D3(BJ)": -9.9, "rev-vdW-DF2": -9.0, "RPBE": null, "ωB97M-V": -11.7}, "spread_in_decades": 2.7}, {"celsius": 300, "log10_per_second": {"r²SCAN+rVV10": -6.0, "HSE06-D3(BJ)": -6.4, "rev-vdW-DF2": -5.7, "RPBE": null, "ωB97M-V": -7.9}, "spread_in_decades": 2.2}, {"celsius": 400, "log10_per_second": {"r²SCAN+rVV10": -3.6, "HSE06-D3(BJ)": -4.0, "rev-vdW-DF2": null, "RPBE": null, "ωB97M-V": -5.2}}]}]}, "notes": ["Where two minima follow each other on the path, the saddle between them wasn't located. They can differ in conformation or in bonding.", "A separate search over sites and conformers found no product of this equation alone that lies more than 0.05 eV below this path's."], "states": {"about": "All of these are r²SCAN+rVV10's, unless a key names another method. An atom's number is its place in the cell, and a bonded neighbour is any atom within about 1.3 times the sum of the covalent radii, which at a saddle can be a mere contact. Energies count from the surface before the step, with any arriving gas far away. An imaginary wavenumber is from DFT's curvature along a direction that the optimiser's model gave, so its size is a lower limit. Stiff vibrations are the harmonic ones above 1300 cm⁻¹, of the atoms around the reacting bonds alone. A slab's gap and edges are those of the whole thin slab at its k-points, surface states and underside included, so they aren't the material's own. Where a molecule has no bound empty level, its LUMO is a state of its box. The dipole is the whole cell's, and is positive where its positive end is on top.", "in_order": [{"state": "the surface before the step", "is": "a minimum", "lengths_Å": {"H163–C181": 3.13, "O157–H163": 1.01, "Sn180–C181": 2.14}, "stiff_vibrations_per_cm": [1442, 1451, 2957, 3040, 3130, 3150], "bonded_neighbours_Å": {"O157": "H163 1.01, Sn146 2.10, Sn145 2.11", "H163": "O157 1.01", "Sn180": "O160 2.08, C181 2.14, C189 2.14, C185 2.14", "C181": "H182 1.09, H184 1.09, H183 1.09, Sn180 2.14"}, "bader_charges_e": {"O157": -1.28, "H163": 0.64, "Sn180": 1.78, "C181": -0.41}, "gap_eV": {"r²SCAN+rVV10": 2.09, "HSE06-D3(BJ)": 2.91}, "band_edges_from_the_vacuum_eV": {"r²SCAN+rVV10": {"highest_filled": -6.73, "lowest_empty": -4.64}, "HSE06-D3(BJ)": {"highest_filled": -7.34, "lowest_empty": -4.43}}, "dipole_e_Å": 0.39}, {"state": "the arriving gas", "is": "a molecule of H₂O", "lengths_Å": {"O193–H194": 0.96}, "stiff_vibrations_per_cm": [1642, 3811, 3913], "bonded_neighbours_Å": {"O193": "H194 0.96, H195 0.96", "H194": "O193 0.96"}, "bader_charges_e": {"O193": -1.13, "H194": 0.57}, "homo_lumo_gap_eV": {"r²SCAN+rVV10": 7.22, "HSE06-D3(BJ)": 7.97}}, {"state": "the adsorbed complex", "is": "a minimum off the path, the lowest that was found with the gas whole, which may lie at another site", "energy_eV": -0.74, "lengths_Å": {"O193–H194": 0.98, "O193–H175": 1.73, "H194–O170": 1.76}, "bonded_neighbours_Å": {"O170": "H179 0.97, Sn140 1.99", "H175": "O168 0.99", "O193": "H195 0.96, H194 0.98", "H194": "O193 0.98"}, "bader_charges_e": {"O170": -1.23, "H175": 0.63, "O193": -1.21, "H194": 0.63, "sum over the atoms from the gas": 0.0}, "gap_eV": {"r²SCAN+rVV10": 2.1, "HSE06-D3(BJ)": 2.88}, "dipole_e_Å": 0.2}, {"state": "the path's start", "is": "a minimum", "energy_eV": -0.38, "lengths_Å": {"Sn180–O193": 2.46, "H194–O157": 2.46, "H163–C181": 2.53, "O193–H194": 0.98, "O157–H163": 0.97, "Sn180–C181": 2.14}}, {"state": "saddle 1", "is": "a saddle", "energy_eV": 0.7, "lengths_Å": {"Sn180–O193": 2.15, "H194–O157": 2.78, "H163–C181": 1.39, "O193–H194": 1.0, "O157–H163": 1.23, "Sn180–C181": 2.48}, "angles_deg": {"H194–O193–Sn180": 128, "C181–Sn180–O193": 76, "O193–H194–O157": 109, "H163–O157–H194": 62, "O157–H163–C181": 166, "Sn180–C181–H163": 77}, "imaginary_wavenumber_per_cm": 1109, "bonded_neighbours_Å": {"O157": "H163 1.23, Sn145 2.04, Sn146 2.06", "H163": "O157 1.23, C181 1.39", "Sn180": "O160 2.05, O193 2.15, C189 2.15, C185 2.16, C181 2.48", "C181": "H184 1.09, H182 1.10, H183 1.10, H163 1.39, Sn180 2.48", "O193": "H194 1.00, H195 1.04, Sn180 2.15", "H194": "O193 1.00"}, "bader_charges_e": {"O157": -1.27, "H163": 0.48, "Sn180": 2.0, "C181": -0.43, "O193": -1.29, "H194": 0.65}, "gap_eV": {"r²SCAN+rVV10": 1.49, "HSE06-D3(BJ)": 2.2}, "dipole_e_Å": 0.42}, {"state": "intermediate 1", "is": "a minimum", "energy_eV": -1.18, "lengths_Å": {"Sn180–O193": 2.0, "H194–O157": 2.83, "H163–C181": 1.09, "O193–H194": 0.98, "O157–H163": 2.51, "Sn180–C181": 4.52}, "other_bonds_since_the_reactants": "O170–H195 formed, and O193–H195 parted"}, {"state": "intermediate 2", "is": "a minimum", "energy_eV": -1.25, "lengths_Å": {"Sn180–O193": 2.07, "H194–O157": 1.48, "H163–C181": 1.09, "O193–H194": 1.04, "O157–H163": 2.87, "Sn180–C181": 5.23}, "bonded_neighbours_Å": {"O157": "Sn146 2.02, Sn145 2.03", "H163": "C181 1.09", "Sn180": "O160 2.04, O193 2.07, O170 2.36, C189 2.14, C185 2.15", "C181": "H182 1.09, H163 1.09, H184 1.09, H183 1.09", "O193": "H195 1.04, H194 1.04, Sn180 2.07", "H194": "O193 1.04"}, "bader_charges_e": {"O157": -1.28, "H163": 0.01, "Sn180": 2.07, "C181": -0.01, "O193": -1.28, "H194": 0.65}, "gap_eV": {"r²SCAN+rVV10": 2.01, "HSE06-D3(BJ)": 2.78}, "dipole_e_Å": 0.44, "other_bonds_since_the_reactants": "O170–Sn180 formed"}, {"state": "saddle 2", "is": "a saddle", "energy_eV": -1.23, "lengths_Å": {"Sn180–O193": 2.03, "H194–O157": 1.22, "H163–C181": 1.09, "O193–H194": 1.2, "O157–H163": 2.89, "Sn180–C181": 5.14}, "angles_deg": {"H194–O193–Sn180": 109, "C181–Sn180–O193": 42, "O193–H194–O157": 168, "H163–O157–H194": 86, "O157–H163–C181": 115, "Sn180–C181–H163": 64}, "imaginary_wavenumber_per_cm": 430, "bonded_neighbours_Å": {"O157": "H194 1.22, Sn146 2.04, Sn145 2.05", "H163": "C181 1.09", "Sn180": "O193 2.03, O160 2.05, O170 2.44, C189 2.14, C185 2.15", "C181": "H182 1.09, H184 1.09, H183 1.09, H163 1.09", "O193": "H195 1.01, H194 1.20, Sn180 2.03", "H194": "O193 1.20, O157 1.22"}, "bader_charges_e": {"O157": -1.29, "H163": 0.01, "Sn180": 2.06, "C181": -0.01, "O193": -1.28, "H194": 0.64}, "gap_eV": {"r²SCAN+rVV10": 1.96, "HSE06-D3(BJ)": 2.72}, "dipole_e_Å": 0.39, "other_bonds_since_the_reactants": "O170–Sn180 formed"}, {"state": "the path's end", "is": "a minimum", "energy_eV": -1.26, "lengths_Å": {"Sn180–O193": 1.99, "H194–O157": 1.04, "H163–C181": 1.09, "O193–H194": 1.49, "O157–H163": 2.87, "Sn180–C181": 5.03}, "bonded_neighbours_Å": {"O157": "H194 1.04, Sn146 2.07, Sn145 2.07", "H163": "C181 1.09", "Sn180": "O193 1.99, O160 2.07, O170 2.50, C189 2.14, C185 2.15", "C181": "H182 1.09, H184 1.09, H163 1.09, H183 1.09", "O193": "H195 0.99, Sn180 1.99", "H194": "O157 1.04"}, "bader_charges_e": {"O157": -1.31, "H163": 0.01, "Sn180": 2.06, "C181": -0.01, "O193": -1.27, "H194": 0.66}, "gap_eV": {"r²SCAN+rVV10": 1.78, "HSE06-D3(BJ)": 2.54}, "dipole_e_Å": 0.25, "other_bonds_since_the_reactants": "O170–Sn180 formed"}, {"state": "the surface after the step", "is": "a minimum", "lengths_Å": {"Sn180–O193": 1.99, "H194–O157": 1.04, "O193–H194": 1.49}, "stiff_vibrations_per_cm": [2374, 3271], "bonded_neighbours_Å": {"O157": "H194 1.04, Sn146 2.07, Sn145 2.07", "Sn180": "O193 1.99, O160 2.07, O170 2.49, C189 2.14, C185 2.15", "O193": "H195 0.99, Sn180 1.99", "H194": "O157 1.04"}, "bader_charges_e": {"O157": -1.31, "Sn180": 2.06, "O193": -1.27, "H194": 0.66}, "gap_eV": {"r²SCAN+rVV10": 1.81, "HSE06-D3(BJ)": 2.58}, "band_edges_from_the_vacuum_eV": {"r²SCAN+rVV10": {"highest_filled": -6.6, "lowest_empty": -4.79}, "HSE06-D3(BJ)": {"highest_filled": -7.16, "lowest_empty": -4.58}}, "dipole_e_Å": 0.28, "other_bonds_since_the_reactants": "O170–Sn180 formed"}, {"state": "the leaving gas", "is": "a molecule of CH₄", "lengths_Å": {"H163–C181": 1.09}, "bonded_neighbours_Å": {"H163": "C181 1.09", "C181": "H183 1.09, H182 1.09, H184 1.09, H163 1.09"}, "bader_charges_e": {"H163": -0.01, "C181": 0.02}, "homo_lumo_gap_eV": {"r²SCAN+rVV10": 9.74, "HSE06-D3(BJ)": 10.18}}]}, "structures": {"about": "Positions in Å of the reacting groups and the atoms that hold them, with the vacuum along +z. The slab is periodic in its plane, so two bonded atoms may be printed a cell apart. The minima and saddles are r²SCAN+rVV10's.", "the path's start": "Sn145 3.88 2.76 18.50; Sn146 6.52 4.63 18.40; O157 5.29 3.65 19.81; O160 2.60 1.84 19.83; H163 4.93 4.18 20.54; O170 4.48 -0.94 20.55; Sn180 2.45 1.99 21.94; C181 3.34 3.86 22.48; H182 4.39 3.74 22.75; H183 2.80 4.31 23.31; H184 3.23 4.55 21.63; C185 0.31 2.30 22.09; C189 2.57 0.12 22.98; O193 4.82 1.38 21.70; H194 5.63 1.69 21.25; H195 4.71 0.46 21.34", "saddle 1": "Sn145 3.91 2.79 18.45; Sn146 6.49 4.60 18.49; O157 5.22 3.62 19.77; O160 2.66 1.88 19.84; H163 4.85 3.62 20.94; O170 4.45 -1.03 20.54; Sn180 3.00 2.10 21.85; C181 4.68 3.87 22.30; H182 5.77 3.98 22.31; H183 4.49 3.39 23.27; H184 4.20 4.85 22.33; C185 1.62 3.53 22.67; C189 2.31 0.29 22.78; O193 4.89 1.07 21.76; H194 5.73 1.36 21.31; H195 4.70 0.15 21.33", "saddle 2": "Sn145 3.91 2.81 18.45; Sn146 6.50 4.60 18.50; O157 5.20 3.66 19.78; O160 2.66 1.77 19.77; H163 5.08 5.83 21.68; O170 4.26 -0.54 20.55; Sn180 3.31 1.40 21.68; C181 5.85 5.80 22.45; H182 6.74 6.31 22.09; H183 6.09 4.76 22.67; H184 5.49 6.29 23.35; C185 2.63 3.30 22.42; C189 2.70 -0.19 22.97; O193 5.23 2.06 21.57; H194 5.30 2.93 20.75; H195 5.97 1.45 21.26", "the path's end": "Sn145 3.89 2.79 18.44; Sn146 6.51 4.61 18.47; O157 5.19 3.71 19.78; O160 2.66 1.77 19.77; H163 4.94 5.80 21.73; O170 4.27 -0.57 20.54; Sn180 3.28 1.40 21.72; C181 5.70 5.75 22.50; H182 6.61 6.24 22.16; H183 5.92 4.70 22.71; H184 5.34 6.23 23.41; C185 2.47 3.25 22.45; C189 2.65 -0.23 22.94; O193 5.17 2.06 21.67; H194 5.32 3.12 20.63; H195 5.87 1.45 21.35"}, "notes_on_the_results": {"doubts": ["By intermediate 1, O170–H195 formed, and O193–H195 parted too. The equation doesn't show that, and the energies include it."]}, "run_times": ["search for the lowest product with the learned potential PET-MAD and D3(BJ), 2 runs (195 to 197 atoms): 1,218 to 1,373 s each on 16 vCPUs (AMD EPYC).", "first guesses at the step's saddles with the learned potential PET-MAD and D3(BJ), 2 runs (195 to 197 atoms): 925 to 1,110 s each on 16 vCPUs (AMD EPYC).", "relaxations with a learned potential, and not DFT, 3 runs (190 to 195 atoms): 49 to 67 s each on one shared H100.", "checks of the proposed structures with the learned potential PET-MAD and D3(BJ), 3 runs (195 to 197 atoms): 70 to 627 s each on 8 vCPUs (AMD EPYC).", "r²SCAN+rVV10 relaxation in our DFT code, with the learned potential PET-MAD choosing the steps, 16 runs (180 to 195 atoms): 70 to 207 s each on 16 vCPUs (AMD EPYC, Intel Xeon).", "r²SCAN+rVV10 single point in our DFT code, with a search for lower electronic states, 22 runs (180 to 195 atoms): 94 to 376 s each on 16 vCPUs (AMD EPYC, Intel Xeon, Intel Xeon 6975P-C).", "r²SCAN+rVV10 relaxation of a molecule in our DFT code, with the learned potential PET-MAD choosing the steps, 4 runs (3 to 17 atoms): 12 to 31 s each on 8 vCPUs (AMD EPYC, Intel Xeon).", "r²SCAN+rVV10 single point of a molecule in our DFT code, with a search for lower electronic states, 4 runs (3 to 17 atoms): 15 to 30 s each on 8 vCPUs (AMD EPYC, AMD EPYC 9755).", "search for the step's paths with the learned potential PET-MAD and D3(BJ) (195 atoms): 13,629 s on 16 vCPUs (AMD EPYC).", "searches for saddles and their ends with a learned potential, and not DFT, 3 runs (195 atoms): 53 to 601 s each on one shared H100.", "turning groups about their bonds, with no energies: 4 s on 4 vCPUs (AMD EPYC).", "r²SCAN+rVV10 search for saddles and their ends in our DFT code, with the learned potential PET-MAD choosing the steps (195 atoms): 3,518 s on 16 vCPUs (Intel Xeon).", "rev-vdW-DF2 single point of a molecule in our DFT code, with a search for lower electronic states, 2 runs (3 to 5 atoms): 11 to 12 s each on 8 vCPUs (AMD EPYC).", "RPBE single point of a molecule in our DFT code, with a search for lower electronic states, 2 runs (3 to 5 atoms): 6 to 9 s each on 8 vCPUs (AMD EPYC).", "HSE06-D3(BJ) single point of a molecule in our DFT code, with a search for lower electronic states, 2 runs (3 to 5 atoms): 12 to 21 s each on 8 vCPUs (AMD EPYC, AMD EPYC 9755).", "ωB97M-V single point of a molecule in our DFT code, with a search for lower electronic states, 2 runs (3 to 5 atoms): 34 to 36 s each on 8 vCPUs (AMD EPYC).", "rev-vdW-DF2 single point in our DFT code, with a search for lower electronic states (192 atoms): 165 s on 16 vCPUs (Intel Xeon).", "RPBE single point in our DFT code, with a search for lower electronic states (192 atoms): 122 s on 16 vCPUs (Intel Xeon).", "HSE06-D3(BJ) single point in our DFT code, with a search for lower electronic states (192 atoms): 19 s on one H100.", "ωB97M-V single point in our DFT code, with a search for lower electronic states (192 atoms): 39 s on one H100.", "rev-vdW-DF2 single points on 6 structures in our DFT code, with a search for lower electronic states (195 atoms): 1,566 s on 16 vCPUs (Intel Xeon).", "RPBE single points on 6 structures in our DFT code, with a search for lower electronic states (195 atoms): 755 s on 16 vCPUs (AMD EPYC 9755).", "HSE06-D3(BJ) single points on 6 structures in our DFT code, with a search for lower electronic states (195 atoms): 110 s on one H100.", "ωB97M-V single points on 6 structures in our DFT code, with a search for lower electronic states (195 atoms): 226 s on one H100.", "r²SCAN+rVV10 force constants by finite differences in our DFT code, 7 runs (190 to 195 atoms): 928 to 2,993 s each on 16 vCPUs (AMD EPYC, AMD EPYC 9755, Intel Xeon).", "r²SCAN+rVV10 force constants by finite differences in our DFT code, 2 runs (3 to 5 atoms): 35 to 64 s each on 8 vCPUs (AMD EPYC)."]}